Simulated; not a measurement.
{"material": "amorphous SiO₂/largely crystalline HfO₂ with an oxide layer of 75% Sr and 25% Ba", "family": "dipole layers between amorphous silica and largely crystalline hafnia", "design": {"dopant": "Ba", "codopant": "Sr", "share": 75}, "added_cations_1e14_per_cm2": {"Ba": 1.81, "Sr": 5.44}, "method": "Learned potentials made this structure. NEP89 quenched the two films, and PET-MAD relaxed them, and then, with every mass set to 25 u, melted the middle of the stack at 5000 K, held it at 3200 K for 4.5 ps, cooled it to 1400 K in 9 ps and then to 100 K, and relaxed it. r²SCAN at 500 eV (PAW, Γ point, dipole correction) then relaxed it for up to 12 steps, towards 0.12 eV/Å. Atoms tagged 0 stayed where the potentials put them, and those tagged 2 moved as one body. The undoped stacks' and crystalline oxides' values were calculated beforehand in the DFT code, with the same PAW files. A threshold shift is the vacuum step of a blank, which is the same stack with a layer of HfO₂, less this stack's.", "check_against_measurements": "This method missed its check: for six elements, differences between mean shifts were 0.32 V off, where 0.25 was allowed and predicting no change gives 0.44. That supports a large change's direction, and not its size. The other quantities are unchecked. No measured shift was compared for Ba. Measured with Sr alone, in other stacks: the most negative of five caps of unknown dose (Kirsch et al., Applied Physics Letters, 2008), whose shifts were 0.25 to 0.6 V in size (Sivasubramani et al., VLSI Symposium 2007).", "limits": "There is no silicon channel, gate metal or fixed charge, and the layer was put at the interface by hand. The potentials have no explicit long-range electrostatics. PET-MAD's energies favour large dipoles more than r²SCAN's do, so it probably exaggerates differences between layers. The slab's free faces can set its gap. The melt's height is fixed by an assumed volume for each oxide, which the added thickness mostly repeats.", "note": "This is one small glass. Its step scatters from glass to glass by 0.6 to 1.2 V, depending on the layer, so only the mean of many is a prediction. A state's shares are as the DFT code divides it among the atoms, and another division would give other shares.", "zero_of_the_shifts": "The blank only adds HfO₂ to HfO₂, which should shift nothing, yet its vacuum step lies 0.26 ± 0.05 V from that of the stack with no layer, for an unknown cause. So the zero of these shifts is unsure by about that much, and those from the blank were mostly more negative than the measured ones.", "threshold_shift_of_all_cells_V": {"mean": -1.08, "standard_error": 0.088, "cells": 127, "mean_from_the_stack_with_no_layer": -0.823}, "r2SCAN": {"vacuum_step_hafnia_less_silica_eV": 0.388, "slab_gap_eV": 2.83, "highest_filled_state_shares": {"O": 0.87, "Si": 0.0, "Hf": 0.0, "Ba": 0.08, "Sr": 0.05}, "lowest_empty_state_shares": {"O": 0.67, "Si": 0.2, "Hf": 0.01, "Ba": 0.0, "Sr": 0.11}, "threshold_shift_V": -1.803, "largest_force_left_eV_per_angstrom": 0.104, "dopants": {"Ba": {"effective_coordination_number": 5.3, "oxygen_bond_angstrom": 2.628, "share_of_its_oxygens_on_Si": 0.09, "share_of_its_oxygens_on_Hf": 0.73}, "Sr": {"effective_coordination_number": 4.38, "oxygen_bond_angstrom": 2.474, "share_of_its_oxygens_on_Si": 0.28, "share_of_its_oxygens_on_Hf": 0.67}}, "Si_O_Si_bridges": 46, "oxygens_on_one_Si": 4, "O_O_bonds": 0}, "structure_from_the_learned_potentials": {"cell_angstrom": [10.5, 10.5, 29.0], "elements": "O O O O O Si Si O Si Si Si O Si Si O O O Si O Si Si O O Si Si Si O O O O O Si O O O O O O O O Si O O O Si O O O O O O O O Si O O O Si Si O Si Si Si O Si O Si O O O O O Hf O O O Hf O Hf O O O O O O O Hf O O O Hf Hf O O O O Hf O O O O O O Hf Hf O Hf O Hf O O Hf O O Hf Hf O O Hf O Hf O Hf O Hf O Hf O O Hf O Hf O O Hf O O O O O O O Hf Hf Ba O O Ba O O O O Sr O O Sr Sr Sr Sr Sr", "tags": "1010110000001111001011010011000100110011101000010101110010110100101101102112222212121122122122212121111111122221112221122112111222121212212112111111111111111111", "positions_angstrom": [[0.632, 5.492, 11.999], [6.463, 9.793, 5.13], [10.092, 7.549, 10.707], [7.145, 3.904, 5.51], [7.102, 3.562, 11.632], [9.45, 0.786, 8.93], [5.062, 9.721, 5.968], [4.737, 3.018, 6.054], [2.286, 0.317, 6.047], [1.471, 7.931, 7.316], [6.609, 5.971, 8.403], [3.157, 4.156, 7.784], [2.263, 5.597, 11.695], [9.819, 6.004, 11.155], [1.323, 8.19, 8.912], [2.966, 4.36, 12.426], [5.326, 6.929, 8.028], [5.747, 4.28, 6.245], [2.853, 7.004, 12.188], [3.699, 2.698, 7.243], [0.585, 8.766, 10.22], [3.857, 0.552, 10.434], [3.79, 0.089, 5.411], [5.812, 2.599, 11.859], [8.681, 3.822, 6.078], [6.807, 9.943, 8.397], [10.161, 10.109, 9.853], [4.443, 9.104, 11.857], [4.597, 8.189, 5.858], [6.177, 4.528, 7.796], [0.676, 4.201, 8.422], [3.812, 2.062, 9.894], [8.748, 3.639, 7.698], [8.982, 10.395, 5.19], [8.488, 5.899, 12.058], [6.771, 5.792, 10.012], [1.889, 9.407, 6.759], [8.011, 6.479, 7.682], [9.744, 2.234, 9.654], [7.826, 0.621, 8.952], [2.147, 4.179, 9.05], [4.516, 2.015, 8.462], [4.215, 4.738, 14.794], [9.978, 0.842, 7.406], [9.97, 1.032, 5.791], [5.452, 10.163, 7.507], [8.366, 7.775, 5.367], [2.34, 2.734, 9.821], [2.732, 6.909, 7.064], [2.665, 2.735, 14.462], [0.962, 0.732, 5.183], [1.663, 9.157, 11.38], [5.074, 2.777, 13.292], [2.915, 8.639, 12.378], [9.45, 2.54, 5.431], [2.49, 1.681, 6.921], [6.007, 5.758, 12.697], [7.912, 9.303, 5.708], [5.164, 10.228, 10.958], [6.112, 0.947, 11.688], [9.066, 6.73, 6.422], [6.994, 5.285, 11.583], [4.341, 6.862, 6.718], [4.889, 5.607, 5.814], [3.743, 3.693, 13.685], [9.337, 5.275, 5.74], [9.736, 3.73, 8.962], [2.822, 9.068, 13.904], [0.046, 7.358, 6.752], [2.411, 5.396, 10.077], [9.437, 4.913, 10.008], [7.828, 9.237, 7.342], [9.588, 9.408, 22.33], [9.164, 8.092, 18.055], [1.579, 5.919, 19.603], [0.201, 0.658, 22.051], [6.92, 7.657, 23.422], [5.768, 2.408, 23.861], [4.329, 2.406, 22.341], [2.96, 9.399, 23.803], [9.329, 9.469, 20.243], [0.516, 5.908, 23.867], [1.076, 3.106, 16.848], [5.769, 5.911, 23.861], [4.657, 2.522, 16.489], [9.351, 2.302, 20.193], [6.921, 4.158, 23.427], [2.959, 5.902, 23.815], [4.028, 9.466, 20.155], [0.202, 4.156, 22.054], [9.586, 2.408, 22.333], [2.656, 7.687, 19.651], [2.923, 0.656, 21.856], [5.449, 4.156, 22.045], [2.96, 2.398, 23.82], [4.2, 7.64, 18.268], [9.587, 5.908, 22.33], [3.715, 4.312, 18.143], [0.517, 2.405, 23.87], [1.521, 2.593, 19.705], [6.827, 2.405, 19.969], [1.518, 8.12, 17.955], [9.25, 5.869, 20.199], [2.878, 3.857, 16.28], [7.96, 4.141, 19.64], [6.84, 9.201, 19.505], [0.146, 9.432, 18.606], [5.45, 7.654, 22.035], [4.332, 5.904, 22.34], [2.926, 7.644, 21.855], [8.208, 2.411, 23.799], [8.192, 7.638, 19.737], [5.235, 9.434, 16.324], [4.105, 5.856, 20.224], [1.669, 7.653, 23.44], [1.667, 4.153, 23.446], [8.177, 4.158, 21.842], [1.501, 9.415, 20.136], [5.275, 5.809, 18.316], [8.176, 0.662, 21.842], [6.917, 0.658, 23.424], [6.888, 6.126, 19.429], [2.622, 0.662, 19.749], [8.208, 9.408, 23.791], [2.634, 4.315, 19.869], [4.041, 2.398, 20.15], [7.885, 0.667, 19.704], [2.924, 4.145, 21.862], [0.518, 9.405, 23.868], [4.333, 9.404, 22.333], [9.208, 0.624, 18.099], [1.669, 0.654, 23.442], [8.776, 5.471, 15.307], [0.204, 7.658, 22.046], [5.244, 2.365, 18.448], [5.769, 9.408, 23.854], [8.208, 5.912, 23.794], [1.251, 0.57, 18.144], [8.179, 7.656, 21.839], [6.466, 0.761, 18.131], [6.392, 4.035, 18.129], [5.447, 0.658, 22.039], [0.004, 2.277, 18.381], [5.194, 9.516, 18.304], [7.38, 7.374, 14.454], [5.712, 6.261, 16.494], [4.73, 3.04, 10.766], [10.406, 5.968, 17.334], [3.888, 0.607, 18.183], [9.147, 3.777, 18.103], [6.135, 9.509, 9.848], [1.999, 5.547, 15.936], [3.641, 7.28, 15.612], [8.186, 9.683, 14.09], [8.445, 2.272, 14.516], [8.608, 0.814, 12.665], [7.711, 0.454, 15.974], [3.503, 0.503, 15.596], [6.688, 4.142, 15.457], [10.216, 3.884, 14.561]]}, "structure_after_r2SCAN": {"cell_angstrom": [10.5, 10.5, 29.0], "elements": "O O O O O Si Si O Si Si Si O Si Si O O O Si O Si Si O O Si Si Si O O O O O Si O O O O O O O O Si O O O Si O O O O O O O O Si O O O Si Si O Si Si Si O Si O Si O O O O O Hf O O O Hf O Hf O O O O O O O Hf O O O Hf Hf O O O O Hf O O O O O O Hf Hf O Hf O Hf O O Hf O O Hf Hf O O Hf O Hf O Hf O Hf O Hf O O Hf O Hf O O Hf O O O O O O O Hf Hf Ba O O Ba O O O O Sr O O Sr Sr Sr Sr Sr", "tags": "1010110000001111001011010011000100110011101000010101110010110100101101102112222212121122122122212121111111122221112221122112111222121212212112111111111111111111", "positions_angstrom": [[0.576, 5.537, 11.957], [6.463, 9.793, 5.13], [10.0, 7.56, 10.658], [7.145, 3.904, 5.51], [7.063, 3.558, 11.66], [9.433, 0.798, 8.928], [5.062, 9.721, 5.968], [4.737, 3.018, 6.054], [2.286, 0.317, 6.047], [1.471, 7.931, 7.316], [6.609, 5.971, 8.403], [3.157, 4.156, 7.784], [2.205, 5.603, 11.663], [9.745, 6.018, 11.143], [1.295, 8.179, 8.9], [2.873, 4.32, 12.331], [5.326, 6.929, 8.028], [5.747, 4.28, 6.245], [2.805, 6.998, 12.172], [3.699, 2.698, 7.243], [0.528, 8.752, 10.192], [3.834, 0.538, 10.405], [3.79, 0.089, 5.411], [5.776, 2.589, 11.9], [8.681, 3.822, 6.078], [6.807, 9.943, 8.397], [10.121, 10.093, 9.81], [4.383, 9.084, 11.827], [4.597, 8.189, 5.858], [6.177, 4.528, 7.796], [0.676, 4.201, 8.422], [3.808, 2.057, 9.896], [8.748, 3.639, 7.698], [8.982, 10.395, 5.19], [8.416, 5.897, 12.044], [6.772, 5.784, 9.993], [1.889, 9.407, 6.759], [8.011, 6.479, 7.682], [9.744, 2.238, 9.644], [7.808, 0.642, 8.921], [2.146, 4.181, 9.05], [4.516, 2.015, 8.462], [3.96, 4.706, 14.747], [9.978, 0.842, 7.406], [9.97, 1.032, 5.791], [5.452, 10.163, 7.507], [8.366, 7.775, 5.367], [2.34, 2.735, 9.808], [2.732, 6.909, 7.064], [2.441, 2.686, 14.332], [0.962, 0.732, 5.183], [1.611, 9.143, 11.332], [4.94, 2.766, 13.276], [2.848, 8.635, 12.343], [9.45, 2.54, 5.431], [2.49, 1.681, 6.921], [5.856, 5.748, 12.59], [7.912, 9.303, 5.708], [5.129, 10.214, 10.957], [6.057, 0.926, 11.709], [9.066, 6.73, 6.422], [6.931, 5.267, 11.572], [4.341, 6.862, 6.718], [4.889, 5.607, 5.814], [3.565, 3.642, 13.632], [9.337, 5.275, 5.74], [9.736, 3.732, 8.964], [2.682, 9.09, 13.847], [0.046, 7.358, 6.752], [2.38, 5.425, 10.042], [9.403, 4.912, 9.995], [7.828, 9.237, 7.342], [9.188, 9.401, 22.24], [8.778, 8.075, 17.946], [1.2, 5.902, 19.478], [-0.199, 0.651, 21.961], [6.519, 7.651, 23.331], [5.368, 2.401, 23.77], [3.928, 2.399, 22.251], [2.56, 9.392, 23.713], [8.949, 9.457, 20.144], [0.116, 5.901, 23.776], [0.739, 3.049, 16.692], [5.368, 5.904, 23.77], [4.344, 2.495, 16.42], [8.978, 2.286, 20.079], [6.52, 4.152, 23.336], [2.559, 5.896, 23.724], [3.636, 9.456, 20.061], [-0.199, 4.149, 21.964], [9.185, 2.401, 22.243], [2.268, 7.671, 19.559], [2.523, 0.649, 21.765], [5.048, 4.149, 21.954], [2.56, 2.392, 23.729], [3.83, 7.621, 18.186], [9.187, 5.901, 22.239], [3.354, 4.28, 18.05], [0.116, 2.398, 23.78], [1.14, 2.601, 19.571], [6.454, 2.395, 19.892], [1.155, 8.119, 17.853], [8.878, 5.859, 20.089], [2.55, 3.842, 16.187], [7.604, 4.138, 19.551], [6.465, 9.175, 19.424], [-0.232, 9.416, 18.509], [5.05, 7.647, 21.945], [3.931, 5.897, 22.25], [2.526, 7.637, 21.765], [7.807, 2.405, 23.708], [7.82, 7.622, 19.651], [4.901, 9.416, 16.276], [3.711, 5.848, 20.13], [1.268, 7.646, 23.35], [1.266, 4.146, 23.356], [7.776, 4.151, 21.751], [1.11, 9.397, 20.044], [4.91, 5.79, 18.264], [7.776, 0.655, 21.751], [6.517, 0.652, 23.334], [6.503, 6.118, 19.381], [2.229, 0.653, 19.663], [7.807, 9.402, 23.701], [2.254, 4.307, 19.784], [3.647, 2.389, 20.071], [7.522, 0.658, 19.625], [2.524, 4.139, 21.772], [0.117, 9.399, 23.777], [3.933, 9.397, 22.242], [8.829, 0.611, 17.998], [1.268, 0.647, 23.352], [8.461, 5.332, 15.226], [-0.196, 7.652, 21.956], [4.882, 2.346, 18.407], [5.368, 9.401, 23.764], [7.808, 5.905, 23.703], [0.874, 0.555, 18.051], [7.778, 7.649, 21.748], [6.09, 0.738, 18.079], [6.029, 4.022, 18.079], [5.046, 0.651, 21.949], [-0.375, 2.263, 18.267], [4.821, 9.5, 18.263], [7.06, 7.252, 14.479], [5.41, 6.239, 16.457], [4.742, 3.02, 10.754], [10.07, 5.97, 17.227], [3.515, 0.599, 18.109], [8.786, 3.776, 17.993], [6.128, 9.512, 9.845], [1.71, 5.542, 15.864], [3.361, 7.285, 15.584], [7.963, 9.5, 14.114], [8.102, 2.102, 14.489], [8.496, 0.598, 12.742], [7.312, 0.285, 15.944], [3.16, 0.492, 15.585], [6.402, 4.028, 15.522], [9.867, 3.714, 14.548]]}, "run_times": ["melt and quench of 2 cells with the learned potential PET-MAD, 64 runs (160 atoms): 2,636 to 7,212 s each on 4 vCPUs (AMD EPYC, Intel Xeon).", "r²SCAN relaxation, 127 runs (160 atoms): 93 to 1,221 s each on 16 vCPUs (AMD EPYC, Intel Xeon).", "HSE06 single point, 4 runs (160 atoms): 686 to 1,504 s each on 16 vCPUs (AMD EPYC, Intel Xeon)."]}